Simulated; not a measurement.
{"reaction": "Sc(NMe2)3 → Sc(NMe2)2 + NMe2", "what": "Loss of NMe2 from tris(dimethylamido)scandium as a radical, in the gas", "ligands": {"NMe2": "dimethylamido"}, "about": "Each species is calculated as one uncharged molecule in vacuum, in its lowest form found, whatever its form in a real solid, liquid or vapour. Molecules are chosen to fill series, and some have never been made.", "series": ["Loss of NMe2 from M(NMe2)3 as a radical, in the gas", "Loss of X from ScX3 as a radical, in the gas", "Loss of NMe2 from Sc(NMe2)Z2 as a radical, in the gas"], "method": {"program": "The DFT code, in Gaussian basis sets, with all electrons and scalar relativity (X2C).", "structures": "Shapes, conformers and spins were searched with the learned potential OrbMol-v2. The lowest few of each spin were then relaxed in PBE0-D3(BJ), which also gave the harmonic vibrations. That used x2c-TZVPPall on C and H, and the energies' basis on other atoms.", "energies": "Single points on those structures, each with a search for lower electronic states, in x2c-TZVPPall (quadruple zeta from K on) with added diffuse functions, and with no counterpoise correction. Open shells are unrestricted, and so is a singlet where that lowers it. Each species has the spin that is lowest in ωB97M-V, which is the main method. ωB97M(2) is a double hybrid. Its second-order term can fail badly for a partly filled d shell, above all in the first row.", "CCSD(T)": "On restricted Hartree–Fock orbitals, in x2c-TZVPPall, plus MP2's change on going to x2c-QZVPPall with added diffuse functions. Hf to Hg instead have cc-pwCVTZ-PP and cc-pwCVQZ-PP, with core potentials. The valence is correlated, with any shells just under it, and the rest is frozen. It isn't extrapolated to a complete basis.", "thermal_terms": "An ideal gas at 1 bar, of rigid rotors with PBE0-D3(BJ)'s unscaled harmonic vibrations. The entropy of modes under about 100 cm⁻¹ is damped by Grimme's formula. Only one conformer counts, so entropies and free energies of floppy molecules are rough. All the methods share these terms, and the spin–orbit shift.", "charges_and_bond_orders": "Intrinsic charges and spin populations come from the DFT code's own form of intrinsic atomic orbitals, and bond orders are Wiberg–Mayer indices in similar orbitals.", "spin_orbit_coupling": "Only degenerate radicals' first-order lowering is counted, from their PBE0 orbitals, or for a free atom from the DFT code's built-in PBE atom."}, "check_against_measurements": "This reaction counts as unchecked, as the check had too few cases like it. On 30 measured transition metals' bond enthalpies (nearly all to F, Cl or methyl, and none of them to Zr or Hf), ωB97M-V is off by a mean of 18 kJ/mol (4.8%), and passes the marks that were set beforehand.", "check_of_the_search": "Of 139 random reactions that were searched again, with 2.5 times the effort and other random starts, 0 of 263 species and 2 of 32 saddles came out over 4 kJ/mol lower. The largest fall in a barrier was 41 kJ/mol (13%). The reaction enthalpies moved by a mean of 0.1 kJ/mol (0.04%). That leaves out 1 whose repeat hadn't ended.", "products_less_reactants": {"enthalpy_at_298_K_kJ_per_mol": {"ωB97M-V": 365.5, "PBE0-D3(BJ)": 346.4, "r²SCAN-D4": 339.1, "ωB97M(2)": 360.5, "CCSD(T)": 375.5}, "agreement": "The 5 values agree on its sign. They span 36 kJ/mol, or 10% of ωB97M-V's.", "its_parts_kJ_per_mol": {"ωB97M-V electronic energy": 375.5, "spin–orbit shift": 0.0, "PBE0-D3(BJ) zero-point energy": -11.4, "heating to 298 K": 1.5}, "PBE0-D3(BJ)_entropy_at_298_K_J_per_mol_K": 193, "ωB97M-V_Gibbs_energy_at_1_bar_kJ_per_mol": {"298 K": 308, "500 K": 268, "700 K": 229}, "D3(BJ)_dispersion's_part_of_PBE0's_value_kJ_per_mol": 15.1}, "the_broken_bond_in_PBE0-D3(BJ)": {"ligand": "NMe2", "distances_Å": {"Sc–N": 2.004}, "bond_order": 0.87, "relaxed_force_constant_N_per_m": 248, "ligand's_intrinsic_charge_e": -0.44, "ligand's_Bader_charge_e": -0.66, "electronic_energy_to_part_the_unrelaxed_fragments_kJ_per_mol": 363, "their_relaxation_afterwards_kJ_per_mol": {"the rest": -6, "the ligand": -2}}, "ceilings_on_the_rate": {"method": "A rough ceiling, as no path was searched: the equilibrium constant, times the rate at which the two products would rejoin if every collision of hard spheres 5 Å across did so, and at most kT/h. A barrier to rejoining, a change of spin or the need to line up makes the real rate lower, perhaps by powers of ten. It's the forward rate alone, in the high-pressure limit, so a small molecule at a reactor's pressure can be far slower, and a surface far faster. The rates aren't checked against measurements, and an error of 10 kJ/mol changes one 8-fold at 300 °C. The methods share their entropies, whose error can be tenfold too, and isn't in the spread.", "200 °C": {"log10_of_the_rate_per_s": {"ωB97M-V": -20.4, "PBE0-D3(BJ)": -18.3, "r²SCAN-D4": -17.5, "ωB97M(2)": -19.8, "CCSD(T)": -21.5}, "spread_across_methods_in_powers_of_ten": 4.0, "in_ωB97M-V": {"set_by": "the products' parting", "ΔH_kJ_per_mol": 364, "log10_of_the_prefactor_of_exp(−ΔH/RT)_per_s": 19.8}}, "300 °C": {"log10_of_the_rate_per_s": {"ωB97M-V": -13.4, "PBE0-D3(BJ)": -11.6, "r²SCAN-D4": -10.9, "ωB97M(2)": -12.9, "CCSD(T)": -14.3}, "spread_across_methods_in_powers_of_ten": 3.3, "in_ωB97M-V": {"set_by": "the products' parting", "ΔH_kJ_per_mol": 363, "log10_of_the_prefactor_of_exp(−ΔH/RT)_per_s": 19.7}}, "400 °C": {"log10_of_the_rate_per_s": {"ωB97M-V": -8.4, "PBE0-D3(BJ)": -7.0, "r²SCAN-D4": -6.4, "ωB97M(2)": -8.0, "CCSD(T)": -9.2}, "spread_across_methods_in_powers_of_ten": 2.8, "in_ωB97M-V": {"set_by": "the products' parting", "ΔH_kJ_per_mol": 362, "log10_of_the_prefactor_of_exp(−ΔH/RT)_per_s": 19.6}}}, "species": [{"species": "Sc(NMe2)3", "name": "tris(dimethylamido)scandium", "formula": "C6H18N3Sc", "spin": "singlet", "starts_relaxed": {"by the learned potential": 32, "by DFT, until clearly higher": 1}, "in_PBE0-D3(BJ)": {"bonds_to_the_centre": [{"ligand": "NMe2", "count": 3, "distances_Å": {"Sc–N": 2.002}, "bond_order": 0.87, "relaxed_force_constant_N_per_m": 249, "ligand's_intrinsic_charge_e": -0.44}], "angles_degrees": {"N–Sc–N": [120]}, "centre's_charge_e": {"intrinsic": 1.33, "Bader": 1.96}, "dipole_moment_D": 0.0, "highest_filled_level_eV": -5.62, "orbital_gap_eV": 4.54, "zero_point_energy_kJ_per_mol": 638.2, "entropy_at_298_K_J_per_mol_K": 514, "strongest_harmonic_infrared_bands_[cm⁻¹,km/mol]": [[572, 254], [985, 449], [2952, 849], [2979, 336], [3073, 206]], "atoms_Å": "Sc 0.000 0.000 0.000; C 2.988 -0.201 -0.619; N 1.843 -0.782 0.034; C 2.196 -2.002 0.711; H 3.797 0.023 0.093; H 2.726 0.741 -1.112; H 3.414 -0.866 -1.386; H 1.322 -2.458 1.185; H 2.615 -2.750 0.020; H 2.950 -1.840 1.498; C -1.607 2.252 -1.295; N -0.480 1.360 -1.390; C 0.252 1.579 -2.611; H -2.148 2.105 -0.355; H -2.327 2.105 -2.116; H -1.299 3.308 -1.327; H 0.661 2.600 -2.676; H -0.379 1.433 -3.501; H 1.093 0.884 -2.698; C -1.049 -1.242 2.592; N -1.360 -0.580 1.352; C -2.781 -0.390 1.209; H -1.410 -0.674 3.464; H -1.502 -2.244 2.657; H 0.032 -1.364 2.716; H -3.023 0.088 0.255; H -3.328 -1.345 1.237; H -3.201 0.240 2.009"}}, {"species": "Sc(NMe2)2", "name": "bis(dimethylamido)scandium", "formula": "C4H12N2Sc", "spin": "doublet", "⟨S²⟩_in_ωB97M-V": 0.751, "starts_relaxed": {"by the learned potential": 32, "by DFT, until clearly higher": 1}, "in_PBE0-D3(BJ)": {"bonds_to_the_centre": [{"ligand": "NMe2", "count": 2, "distances_Å": {"Sc–N": 1.961}, "bond_order": 0.97, "relaxed_force_constant_N_per_m": 277, "ligand's_intrinsic_charge_e": -0.39}], "angles_degrees": {"N–Sc–N": [121]}, "centre's_charge_e": {"intrinsic": 0.77, "Bader": 1.3}, "centre's_intrinsic_spin_population": 0.99, "dipole_moment_D": 0.32, "highest_filled_level_eV": -3.96, "orbital_gap_eV": 2.53, "zero_point_energy_kJ_per_mol": 424.0, "entropy_at_298_K_J_per_mol_K": 428, "strongest_harmonic_infrared_bands_[cm⁻¹,km/mol]": [[972, 210], [2952, 122], [2964, 295], [2998, 144], [3013, 172]], "atoms_Å": "Sc 0.000 0.000 0.000; C 1.817 0.361 -2.523; N 1.169 0.837 -1.334; C 1.440 2.230 -1.078; H 2.911 0.462 -2.463; H 1.594 -0.696 -2.689; H 1.490 0.912 -3.418; H 0.931 2.569 -0.163; H 1.090 2.880 -1.893; H 2.512 2.426 -0.934; C -0.226 -2.933 -1.071; N -0.525 -1.885 -0.137; C -1.402 -2.322 0.921; H -1.133 -3.320 -1.559; H 0.269 -3.787 -0.586; H 0.441 -2.572 -1.858; H -0.964 -3.138 1.515; H -1.615 -1.501 1.622; H -2.372 -2.673 0.541"}}, {"species": "NMe2", "name": "dimethylaminyl radical", "formula": "C2H6N", "smiles": "C[N]C", "spin": "doublet", "⟨S²⟩_in_ωB97M-V": 0.754}], "run_times": ["search over shapes, conformers and spins, with the learned potential OrbMol-v2, 3 runs (9 to 28 atoms): 11 to 328 s each on 4 vCPUs (AMD EPYC).", "PBE0-D3(BJ) relaxations and vibrations, in the DFT code (28 atoms): 243 s on 16 vCPUs (AMD EPYC).", "single points in four functionals, with PBE0's charges and bond orders, in the DFT code (28 atoms): 144 s on 16 vCPUs (AMD EPYC).", "PBE0-D3(BJ) relaxations and vibrations, in the DFT code (19 atoms): 393 s on 8 vCPUs (AMD EPYC).", "single points in four functionals, with PBE0's charges and bond orders, in the DFT code (19 atoms): 267 s on 8 vCPUs (AMD EPYC).", "PBE0-D3(BJ) relaxations and vibrations, in the DFT code (9 atoms): 16 s on 4 vCPUs (AMD EPYC).", "single points in four functionals, with PBE0's charges and bond orders, in the DFT code (9 atoms): 31 s on 4 vCPUs (AMD EPYC).", "CCSD(T) in a triple-zeta basis, and MP2 in a quadruple-zeta one, in the DFT code (28 atoms): 45 s on one H200.", "CCSD(T) in a triple-zeta basis, and MP2 in a quadruple-zeta one, in the DFT code, in which at least one calculation stopped for want of memory (19 atoms): 267 s on 16 vCPUs (AMD EPYC).", "CCSD(T) in a triple-zeta basis, and MP2 in a quadruple-zeta one, in the DFT code (19 atoms): 1,237 s on 32 vCPUs (AMD EPYC).", "CCSD(T) in a triple-zeta basis, and MP2 in a quadruple-zeta one, in the DFT code (9 atoms): 28 s on 8 vCPUs (AMD EPYC).", "PBE0-D3(BJ) single points of the two unrelaxed fragments, in the DFT code (19 atoms): 16 s on 8 vCPUs (AMD EPYC)."]}